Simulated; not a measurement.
{"formula": "K2LiScCl6", "space_group": "P2_1/c", "property": "orbital make-up of the electronic states", "method": {"name": "r²SCAN+rVV10, with Löwdin's projections of the states", "program": "our DFT code", "known_error": "In our tests on 61 crystals, our DFT code and VASP agreed within 0.05 eV on a centre and 1 point on a share nine times in ten, but another choice of orbitals often changes a share by 10 to 60% of itself, and typically moves a centre by 0.1 eV, or by 0.3 for an early metal's d and 0.7 for a metal's p."}, "notes": ["Our DFT code projects the states on free atoms' orbitals, made orthogonal by Löwdin's method, and our own script averages over energy, so counts and shares are approximate.", "A shell's centre is the mean energy of the middle 80% of its filled states, over all its element's atoms, and its marks are the means around their 10% and 90% points. Its count includes its share of the bonds, so a formally empty shell has one too.", "Energies are from the valence-band top, and states are counted down to −17 eV. A shell may have gaps between its marks, so its centre is a mean and needn't be a level. Weight in a distant band can pull a mark far out, and the centre too.", "The shares of the highest filled and the lowest empty state are means over any states that are degenerate with them. Those within 0.3 eV can differ, since a flatter band nearby can outweigh that state.", "The rest of the states lies in shells that aren't named, such as most elements' outer s, or in no orbital, as between the atoms. Most metals' empty p shells aren't projected on, so their neighbours' counts and shares take in part of that weight.", "The d shell of Sc is wide enough to take in part of the neighbours' states, so its weight in the filled states can be too high.", "The remaining notes are on the crystal's structure and ground state.", "The gap of a halide in r²SCAN+rVV10 is typically 25 to 35% too narrow, by our tests."], "caution": "The crystal's structure or ground state is in some doubt; see the notes after the results.", "structure": {"cell": {"a": 6.922, "b": 7.035, "c": 12.066, "beta": 124.83}, "sites": [["K", "4e", 0.237, 0.0483, 0.7494], ["Li", "2a", 0, 0, 0], ["Sc", "2d", 0.5, 0, 0.5], ["Cl", "4e", 0.179, 0.2048, 0.4679], ["Cl", "4e", 0.2665, 0.7118, 0.4699], ["Cl", "4e", 0.3146, 0.0057, 0.2532]], "relaxed_in": "r²SCAN+rVV10", "starting_structure": "a calculated one from the Alexandria database"}, "values": {"filled_shells": {"K 3p": {"electrons_per_atom": 6.0, "centre_eV": -11.07, "lower_mark_eV": -11.1, "upper_mark_eV": -11.0}, "Sc 3d": {"electrons_per_atom": 1.5, "centre_eV": null, "lower_mark_eV": null, "upper_mark_eV": -1.1}, "Cl 3p": {"electrons_per_atom": 5.6, "centre_eV": -1.21, "lower_mark_eV": -2.4, "upper_mark_eV": -0.2}}, "shares_within_0.3_eV_of_the_valence_band_top_percent": {"Cl 3p": 99, "the rest": 1}, "shares_within_0.3_eV_of_the_conduction_band_bottom_percent": {"Sc 3d": 87, "Cl 3p": 9, "the rest": 4}, "shares_of_the_highest_filled_state_percent": {"Cl 3p": 99, "the rest": 1}, "shares_of_the_lowest_empty_state_percent": {"Sc 3d": 87, "Cl 3p": 8, "the rest": 5}}, "ground_state": {"method": "r²SCAN+rVV10", "program": "our DFT code", "energy_above_hull_meV_per_atom": 0, "magnetic_order": "none"}, "notes_on_the_results": {"notes": ["Part of Sc 3d lies far down, among the s bands, which pull its lower mark down to −10.7 eV, and can pull its centre too, which comes out at −2.43 eV, so neither is given as a value.", "The highest energy at which K 3p holds most of the states is −10.98 eV, and the next band begins 7.65 eV above that.", "The remaining notes are on the crystal's structure and ground state.", "Learned potentials relaxed some other structures of this formula and put them higher, and DFT didn't calculate them, so one may still be lower."]}, "run_times": {"this_property": ["Our DFT code, r²SCAN+rVV10 single point with density of states (20 atoms, 48 k-points, 384-point k-mesh for the density of states): 70 s on 16 vCPUs (Intel Xeon)."]}}